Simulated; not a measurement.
{"formula": "MnGeTeO6", "space_group": "P-31c", "property": "relaxed structure and formation energy", "method": {"name": "r²SCAN+U (U = 1.7 eV on Mn)", "program": "dft", "known_error": "On oxides and halides with a U in our tests, it missed measured formation enthalpies by 0.03 eV per atom and volumes by 1% on average. Its competing phases and elements may have used any of our builds. Put on one zero, their energies agreed within 0.13 meV per atom in nine of ten, but about one magnetic run in fifty ended in another state."}, "notes": ["A learned potential took the relaxation's first steps, and DFT finished it. No distortion of lower symmetry was looked for, except any that an order of spins or orbitals brings, so the crystal may be unstable against one.", "The values with spin–orbit coupling rest on a further run, with no atom moved and the spins started along c. All the others leave it out.", "The hull is built from a list of measured and predicted phases of these elements, in the same method. Most of those were relaxed by a learned potential and then loosely by DFT, which in a few left the potential's cell as it was.", "The energies of the metals with a U, and of O₂, F₂ and Cl₂, each have a shift that is fitted to measured formation enthalpies.", "Our list of phases has no other structure of this formula, so none was compared.", "In our tests on oxides of divalent Mn or Ni, the gap in r²SCAN with a U was mostly too narrow, by up to 1.8 eV.", "r²SCAN+U can choose the wrong magnetic order, or give one to a crystal that really has none."], "caution": "Some of these results are doubtful; see the notes after them.", "structure": {"cell": {"a": 5.012, "c": 9.389}, "sites": [["Mn", "2b", 0, 0, 0], ["Ge", "2c", "1/3", "2/3", 0.25], ["Te", "2d", "2/3", "1/3", 0.25], ["O", "12i", 0.0046, 0.3655, 0.1383]], "relaxed_in": "r²SCAN+U (U = 1.7 eV on Mn)", "before_relaxation": {"source": "a calculated one from the Alexandria database", "space_group": "P-31c", "cell": {"a": 5.076, "c": 9.541}, "sites": [["Mn", "2b", 0, 0, 0], ["Ge", "2c", "1/3", "2/3", 0.25], ["Te", "2d", "2/3", "1/3", 0.25], ["O", "12i", 0.0044, 0.3654, 0.138]]}}, "values": {"formation_energy_eV_per_atom": -1.667, "energy_above_hull_meV_per_atom": 0, "band_gap_eV": 2.36, "gap_is_direct": true, "least_direct_gap_eV": 2.36, "density_g_per_cm3": 5.71, "volume_Å3_per_atom": 11.35, "magnetic_order": "antiferromagnetic", "kind_of_order_is_decided_in_this_method": true, "net_moment_μB_per_formula_unit": 0.0, "formation_energy_with_spin_orbit_eV_per_atom": -1.659, "band_gap_with_spin_orbit_eV": 2.36, "dimensions_of_bonding": 3, "is_polar": false, "nearest_neighbours_Å": {"Ge–O": 1.9, "Te–O": 1.93, "Mn–O": 2.24}, "neighbours": {"Mn": "6 O at 2.24 Å [MnO₆ octahedron]", "Ge": "6 O at 1.90 Å [GeO₆ octahedron, angles 83 to 93°]", "Te": "6 O at 1.93 Å [TeO₆ octahedron, angles 81 to 93°]", "O": "1 Ge at 1.90 Å, 1 Te at 1.93 Å (Ge–O–Te 98°) and 1 Mn at 2.24 Å"}, "shortest_distances_of_other_pairs_Å": {"Mn–Ge": 3.73}, "lowest_mixture_of_other_formulas": [{"formula": "Mn2TeO6", "space_group": "P312", "share_of_atoms": 0.5, "formation_energy_eV_per_atom": -1.665, "structure_is_from": "our own calculations"}, {"formula": "GeO2", "space_group": "P4_2/mnm", "share_of_atoms": 0.25, "formation_energy_eV_per_atom": -1.917, "structure_is_from": "the Materials Project"}, {"formula": "Ge(TeO3)2", "space_group": "P2_1/c", "share_of_atoms": 0.25, "formation_energy_eV_per_atom": -1.422, "structure_is_from": "the Materials Project"}], "energy_above_that_mixture_meV_per_atom": 0}, "notes_on_the_results": {"notes": ["Through its 6 O, Mn shares corners with 6 Ge and 6 Te. Through its 6 O, Ge shares edges with 3 Te, and corners with 6 Mn. Through its 6 O, Te shares edges with 3 Ge, and corners with 6 Mn.", "The formation energy is relative to Mn's fitted energy, diamond Ge, trigonal Te and O₂'s fitted energy.", "In rougher runs, whose k-points may differ, another magnetic order lies only 1.4 meV per Mn above the one that is given, and has a gap in r²SCAN+U that is about 0.4 eV narrower.", "Occupations of the d shells' natural orbitals, out of 1 for each spin, with U = 1.7 eV on Mn: Mn, majority 1.00 × 3, 0.99 × 2 and minority 0.07 × 2, 0.02, 0.01 × 2.", "The band gap is direct, at Γ."]}, "run_times": {"relaxation_and_ground_state": ["The learned potential PET-OMat, first guess at the structure, which DFT may not use (18 atoms): 11 s on 4 vCPUs (AMD EPYC).", "r²SCAN+U single point, 5 runs (18 atoms, spin-polarised): from 7 s (48 k-points, light settings) to 11 s (100 k-points, light settings) on 4 vCPUs (AMD EPYC), summing to 47 s.", "r²SCAN+U single point, 7 runs (spin-polarised): from 8 s (36 atoms, 24 k-points, light settings) to 27 s (72 atoms, 24 k-points, light settings) on 16 vCPUs (AMD EPYC), summing to 96 s.", "r²SCAN+U relaxation (18 atoms, 48 k-points, spin-polarised, 6 steps): 10 s on 16 vCPUs (AMD EPYC).", "r²SCAN+U single point with band energies, 2 runs (18 atoms, 256 k-points, spin-polarised): 13 s (bands at 4 k-points) and 20 s (bands at 72 k-points) on 16 vCPUs (AMD EPYC).", "r²SCAN+U single point with band energies (18 atoms, 48 k-points, bands at 8 k-points, spin-polarised): 21 s on 4 vCPUs (AMD EPYC).", "r²SCAN+U+SOC single point with band energies (18 atoms, 48 k-points, bands at 8 k-points): 15 s on 16 vCPUs (AMD EPYC).", "Together these used 46 vCPU-minutes."]}}